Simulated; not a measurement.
{"formula": "Zr5Pb3S", "space_group": "P6_3/mcm", "property": "surface energy and work function", "of": {"face": "(1 1 -2 2)", "termination": "Pb, with 2 Zr at 0.12 Å beneath it as cut"}, "method": {"name": "r²SCAN on a slab", "program": "dft", "known_error": "In our r²SCAN tests, work functions were 0.2 eV too low on average and up to 0.7 (37 faces of 16 crystals), and five elements' mean surface energies within 21% of measurement; compounds' are untested."}, "notes": ["The surface stress is rough: in our test on one face of a metal, it went from 0.8 to 1.9 N/m with the mesh and the thickness.", "The slab is bare and stoichiometric. A learned potential (PET-OMat) chose its cut and starting positions, from which r²SCAN relaxed it. A reconstruction may have been missed, and no other thickness was tried.", "The values leave out spin–orbit coupling."], "values": {"surface_energy_J_per_m2": 1.26, "work_function_eV": 3.84, "tensile_surface_stress_averaged_over_directions_N_per_m": 1.6, "outer_atoms_move_out_from_slab_middle_A": {"Pb": 0.02}}, "structure": {"cell": {"a": 8.649, "c": 6.06}, "sites": [["Zr", "4d", "1/3", "2/3", 0], ["Zr", "6g", 0.2492, 0, 0.25], ["Pb", "6g", 0.6011, 0, 0.25], ["S", "2b", 0, 0, 0]], "relaxed_in": "r²SCAN", "starting_structure": "a calculated one from the Open Quantum Materials Database", "slab": {"atoms": 90, "thickness_A": 12.4, "surface_cell": {"a": 10.56, "b": 14.98, "gamma": 90.0}}}, "ground_state": {"method": "r²SCAN", "program": "dft", "energy_above_hull_meV_per_atom": 0, "magnetic_order": "none"}, "notes_on_the_results": {"notes": ["The cut breaks 20.2 Zr–Zr (3.03 to 3.73 Å), 19.0 Zr–Pb (3.02 to 3.29 Å) and 3.8 Zr–S (2.63 Å) bonds per nm², besides 3.8 Pb–Pb (3.50 Å) contacts, for the two new faces together."]}, "run_times": {"this_property": ["The learned potential PET-OMat, first guess at the structure, which DFT may not use (18 atoms): 10 s on 4 vCPUs (AMD EPYC).", "The learned potential PET-OMat, screening and relaxations of candidate slabs, 3 runs (at most 112 atoms): from 56 s (1 face) to 3.7 min (11 faces) on 16 vCPUs, summing to 5.6 min.", "r²SCAN relaxation in a fixed cell, 5 runs (cell with vacuum): from 31 s (36 atoms, 25 k-points, 5 steps) to 2.8 min (72 atoms, 15 k-points, 6 steps) on 16 vCPUs (AMD EPYC), summing to 7.0 min.", "r²SCAN single point, 9 runs: from 13 s (18 atoms, 539 k-points) to 2.4 min (90 atoms, 24 k-points, cell with vacuum) on 16 vCPUs (AMD EPYC), summing to 10 min.", "Together these used 6.0 vCPU-hours.", "These runs were for 5 cuts of its faces together."]}}